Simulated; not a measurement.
{"formula": "Sr2MnPt4Ge3", "space_group": "P-4m2", "property": "magnetic ground state among collinear orders", "method": {"name": "r²SCAN", "program": "dft", "known_error": "On metals of V to Ni other than oxides and halides in our tests, it told rightly whether a magnet has a net moment or is an antiferromagnet in 82 of 96, made strong magnets' net moments 14% too large on average, and gave moments to 13 of 22 that have no magnetic order. Its competing phases and elements may have used any of our builds. Put on one zero, their energies agreed within 0.13 meV per atom in nine of ten, but about one magnetic run in fifty ended in another state."}, "notes": ["The moments are spins alone, and a site's is that within a sphere whose radius is about 0.4 of its atom's shortest bond.", "The values with spin–orbit coupling rest on a further run, with no atom moved and the spins started along c. All the others leave it out.", "Plain r²SCAN's moments in the antiferromagnetic metals that we tested were about right where the measured ones are large, but 1 to 2 μB too high where those are about 2 μB or less. Plain r²SCAN also gives moments, small or large, to many metals that have no magnetic order."], "caution": "Some of these results are doubtful; see the notes after them.", "values": {"magnetic_order": "antiferromagnetic", "kind_of_order_is_decided_in_this_method": true, "net_moment_μB_per_formula_unit": 0.0, "site_moments_μB": {"Mn": [3.97, -3.97]}, "with_spin_orbit": {"sizes_of_spin_moments_μB": {"Mn": 3.96}}, "without_it_on_the_same_k_points": {"sizes_of_spin_moments_μB": {"Mn": 3.98}}, "list_of_orders": [{"order": "the ground state's order (spins opposed in all of the Mn–Mn pairs at 4.35 Å and all at 10.42 Å)", "energy_meV_per_magnetic_atom": -125}, {"order": "spins opposed in all of the Mn–Mn pairs at 4.35 Å and none at 10.42 Å", "energy_meV_per_magnetic_atom": -70}, {"order": "spins opposed in half of the Mn–Mn pairs at 4.35 Å and none at 10.42 Å", "energy_meV_per_magnetic_atom": -32}, {"order": "spins opposed in half of the Mn–Mn pairs at 4.35 Å and all at 10.42 Å", "energy_meV_per_magnetic_atom": -25}, {"order": "parallel spins", "energy_meV_per_magnetic_atom": 0}]}, "structure": {"cell": {"a": 4.392, "c": 10.221}, "sites": [["Sr", "2g", 0, 0.5, 0.2516], ["Mn", "1a", 0, 0, 0], ["Pt", "1c", 0.5, 0.5, 0.5], ["Pt", "1d", 0, 0, 0.5], ["Pt", "2g", 0, 0.5, 0.8699], ["Ge", "1b", 0.5, 0.5, 0], ["Ge", "2g", 0, 0.5, 0.6258]], "relaxed_in": "r²SCAN", "starting_structure": "a calculated one from the Alexandria database"}, "ground_state": {"method": "r²SCAN", "program": "dft", "energy_above_hull_meV_per_atom": 42}, "notes_on_the_results": {"notes": ["By their coarse meshes of k-points, the list's energies can be several meV off.", "Spins are opposed in all of the Mn–Mn pairs at 4.39 Å and in none at 6.21 Å. The spins form alternating (111) layers, 3.0 Å apart.", "This is the lowest state found from six collinear starts. The list's distances and energies, per Mn, are from rougher runs with fewer k-points, on the structure relaxed from parallel spins. With the two compared states relaxed and with the full k-points, this state lies 146 meV per Mn below parallel spins. The list leaves out further states, from +16.5 up."]}}